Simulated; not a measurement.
{"formula": "C4H8K2N4NiO10", "space_group": "P2_1/c", "property": "effective masses", "method": {"name": "r²SCAN+U+rVV10 without spin–orbit coupling or phonons, as the bare bands' conductivity masses, averaged over each edge's carriers at 300 K", "program": "The DFT code and BoltzTraP2 26.3.1"}, "notes": ["A carrier's mass is the harmonic mean over directions.", "The distance to the next band is the least at one k-point, among the states within 0.1 eV of the edge.", "A density-of-states mass gives the effective density of states at 300 K, and can lie under the conductivity mass where a band isn't parabolic.", "Values are capped at 50 mₑ. A heavier mass is only rough, and the interpolation's noise can make it far too light.", "Coordinates of k are in the reciprocal axes of the conventional cell.", "The remaining notes are on the crystal's structure and ground state.", "In a compound of low-spin Fe, Co or Ni without moments, the gap in r²SCAN+U+rVV10 can be too wide as well as too narrow."], "caution": "Some of these results are doubtful; see the notes after them.", "structure": {"cell": {"a": 3.627, "b": 19.654, "c": 8.156, "beta": 104.91}, "sites": [["K", "4e", 0.0838, 0.2329, 0.6439], ["Ni", "2a", 0, 0, 0], ["C", "4e", 0.2347, 0.6325, 0.5653], ["C", "4e", 0.2724, 0.617, 0.3881], ["O", "4e", 0.0497, 0.5871, 0.7935], ["O", "4e", 0.1613, 0.5375, 0.1767], ["O", "4e", 0.3007, 0.6908, 0.6279], ["O", "4e", 0.3897, 0.6619, 0.3031], ["O", "4e", 0.3889, 0.1361, 0.4734], ["N", "4e", 0.1219, 0.578, 0.6334], ["N", "4e", 0.1574, 0.5549, 0.3426], ["H", "4e", 0.0789, 0.0111, 0.6699], ["H", "4e", 0.2937, 0.6029, 0.8769], ["H", "4e", 0.1978, 0.1002, 0.4384], ["H", "4e", 0.49, 0.142, 0.3712]], "relaxed_in": "r²SCAN+U+rVV10 (U = 2.4 eV on Ni)", "starting_structure": "a measured one from the Crystallography Open Database"}, "values": {"electron_mass_mₑ": "over 50", "electron_masses_by_direction_mₑ": {"at 5° from c": 38, "at 5° from the normal to the bc plane": "over 50", "along b": "over 50"}, "electron_density_of_states_mass_mₑ": 23, "effective_density_of_conduction_states_at_300_K_per_cm3": 2.8e+21, "conduction_bottom_at": "near k = (0.2, 0, −0.55)", "distance_to_the_next_conduction_band_eV": 0.0, "hole_mass_mₑ": 8.8, "hole_masses_by_direction_mₑ": {"at 6° from a": 4.9, "at 6° from the normal to the ab plane": 7.5, "along b": "over 50"}, "hole_density_of_states_mass_mₑ": 6.5, "effective_density_of_valence_states_at_300_K_per_cm3": 4.2e+20, "valence_top_at": "zone-boundary point k = (0.5, 0, 0)", "distance_to_the_next_valence_band_eV": 0.0}, "ground_state": {"method": "r²SCAN+U+rVV10", "program": "dft", "energy_above_hull_meV_per_atom": 329, "magnetic_order": "none"}, "notes_on_the_results": {"notes": ["Electrons, whose edge lies at a point near k = (0.2, 0, −0.55): 37.8 mₑ at 5° from c, 110 at 5° from the normal to the bc plane and 340 along b, with a harmonic mean of 77. Their density-of-states mass, with all bands and valleys, is 23.1 mₑ. At the edge's own wavevector, the next band lies 0.01 eV higher. Among the states within 0.1 eV of the edge, that vertical distance falls to zero.", "Holes, whose edge lies at the zone-boundary point k = (0.5, 0, 0): 4.91 mₑ at 6° from a, 7.49 at 6° from the normal to the ab plane and 200 along b, with a harmonic mean of 8.78. Their density-of-states mass, with all bands and valleys, is 6.52 mₑ. At the edge's own wavevector, the next band lies 0.01 eV lower. Among the states within 0.1 eV of the edge, that vertical distance falls to zero.", "HSE06 puts the conduction bottom at Γ, so the electrons' masses may differ from these."], "on_the_method": {"known_error": "We have no test on bands as narrow as its electrons' and holes', whose masses depend strongly on the functional and the U, and whose real carriers often hop as small polarons."}}, "run_times": {"this_property": ["r²SCAN+U+rVV10 single point with band energies, 4 runs (58 atoms, 88 k-points): from 33 s (bands at 47 k-points) to 90 s (bands at 320 k-points) on 16 vCPUs (AMD EPYC), summing to 4.3 min.", "BoltzTraP2, band interpolation and Boltzmann transport (58 atoms, 8 bands, 100 irreducible k-points): 5 s on 4 vCPUs (AMD EPYC).", "Together these used 69 vCPU-minutes."]}}